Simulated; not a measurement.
{"formula": "HoZnIn", "space_group": "P6_3/mmc", "property": "plasma frequency and Fermi velocity", "method": {"name": "r²SCAN", "program": "Our DFT code and BoltzTraP2 26.3.1", "known_error": "In our tests on 28 metals, its plasma frequencies missed the measured ones by 13% in the median and were mostly too high, most of all in the magnets Fe and FeSn, at 1.7 and 2.6 times the measured."}, "notes": ["BoltzTraP2 interpolated the bands from 120 irreducible k-points. The sums over the Fermi surface are at 300 K, without spin–orbit coupling. The plasma frequency is Drude's, unscreened. All electrons are taken to have one mean free path λ, which isn't calculated. Correlations that make electrons heavier are left out.", "The remaining notes are on the crystal's structure and ground state.", "Ho is calculated as trivalent, with its 4f electrons held in the core, so their moment and levels are left out. Its PAW file is pslibrary's, regenerated with an added f projector that was set by agreement with VASP."], "caution": "The crystal's structure or ground state is in some doubt; see the notes after the results.", "values": {"plasma_frequency_eV": 3.93, "rms_fermi_velocity_1e5_m_per_s": 4.65, "resistivity_times_mean_free_path_1e-16_ohm_m2": 17.6, "lowest_plasma_frequency_eV": 2.9, "highest_plasma_frequency_eV": 4.35, "resistivity_times_mean_free_path_along_best_axis_1e-16_ohm_m2": 15.4, "resistivity_times_mean_free_path_along_worst_axis_1e-16_ohm_m2": 24.7}, "structure": {"cell": {"a": 4.604, "c": 7.225}, "sites": [["Ho", "2a", 0, 0, 0], ["Zn", "2c", "1/3", "2/3", 0.25], ["In", "2d", "1/3", "2/3", 0.75]], "relaxed_in": "r²SCAN", "starting_structure": "a calculated one from the Materials Project"}, "ground_state": {"method": "r²SCAN", "program": "our DFT code", "energy_above_hull_meV_per_atom": 0, "magnetic_order_without_4f_moments": "none"}, "notes_on_the_results": {"notes": ["The plasma frequency is 4.35 eV in the ab plane and 2.90 along c, with a root mean square of 3.93. On their own k-mesh, these sums have 0.60 states per eV and atom at the Fermi level.", "The resistivity times λ is 15.4 × 10⁻¹⁶ Ω m² in the ab plane and 24.7 along c, with a harmonic mean of 17.6.", "The remaining notes are on the crystal's structure and ground state.", "Learned potentials relaxed some other structures of this formula and put them higher, and DFT didn't calculate them, so one may still be lower."]}, "run_times": {"this_property": ["Our DFT code, r²SCAN single point with band energies, 2 runs (6 atoms, 486 k-points): 11 s (bands at 56 k-points) and 14 s (bands at 120 k-points) on 4 vCPUs (AMD EPYC).", "Our DFT code, r²SCAN single point with band energies (6 atoms, 486 k-points, bands at 320 k-points): 10 s on 16 vCPUs (AMD EPYC).", "BoltzTraP2, band interpolation and Boltzmann transport, 2 runs (6 atoms, 5 bands): 10 s (120 irreducible k-points) and 11 s (56 irreducible k-points) on 4 vCPUs (Intel Xeon).", "Together these used 5.7 vCPU-minutes."]}}